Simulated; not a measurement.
{"layers_of": "C6H6", "formula": "C6H6", "series": "Only the coverage changes.", "abbreviations": {"C6H6": "benzene, C6H6"}, "face": "γ-TiAl(110)", "about": "Part of a network of reactions for the thermal atomic layer deposition of TiAl on itself. The slab was cut from the crystal at rev-vdW-DF2's lattice (a = 2.808, c = 4.064 Å), and is 8.4 Å thick, with its lowest 57% of atoms held and Al outermost. Its indices are those of the usual four-atom cell, whose a is √2 times that one. In rev-vdW-DF2 it had the lowest surface energy, by only 1 to 3%, of 8 endings of 5 low-index faces that aren't polar, each in its smallest cell, at chemical potentials midway between those of the film's equilibria with its two neighbouring solids. In rev-vdW-DF2's tests of this slab with Cl, CO and an adatom, a finer k-mesh than the energies' moved an energy of adsorption by up to 0.02 eV (1.3%), a wider cell (where the site was the same) by 0.02 eV (1.4%), and more held layers by 0.09 eV (6.0%), where the percentages are of those energies' mean size. The film is taken to be this form of the crystal, though it may grow in another, or be amorphous. The clean slab has no moment in rev-vdW-DF2, but r²SCAN+rVV10 has a magnetic state that is 5 meV an atom lower, which isn't used.", "method": "Plane-wave PAW DFT in our DFT code. rev-vdW-DF2 made the structures and vibrations, from starts that learned potentials proposed, and r²SCAN+rVV10, optB88-vdW and RPBE are single points on those structures. optB88-vdW is close kin to rev-vdW-DF2, so their agreement shows little. RPBE has no dispersion, so it binds large fragments too weakly, to the slab and to each other. A star marks what is adsorbed. Energies are electronic, with no zero-point energy unless they say so. PET-MAD ran with D3 dispersion. The slab is Al64Ti48, with its lowest 64 atoms held, in a cell of 1.83 nm² by 27.5 Å, with a dipole correction. Its k-mesh is 2×2 shifted for structures and 2×2 shifted for energies, which are extrapolated from a Gaussian smearing of 0.2 eV. Each energy had a search for lower electronic states. rev-vdW-DF2's also tested for a magnet, and the other methods have spin only where it found one. Each layer is the lowest that was found with every copy whole and touching the slab, and with no atom of the slab over about 1.8 Å from its site. It has to repeat with the cell, so an order that doesn't fit is missed. Copies may not come within bonding distance, of about 1.25 single bonds, except by metal, Si or B atoms, or as bare P. Nothing here tests a layer against breaking up, or against a compound of the film. The cell holds only a few copies, and some counts can't pack evenly in it. So where the binding jumps, and by how much, depends on the cell as well as on the ligand. ", "known_errors": ["Against 9 binding energies of H, O and small molecules on Ru, Rh and Ir, derived from measurements, the mean absolute error was 0.33 eV (29% of the mean size) in rev-vdW-DF2, 0.49 (43%) in r²SCAN+rVV10, 0.33 (29%) in optB88-vdW and 0.29 (25%) in RPBE. In rev-vdW-DF2, all of them were too strong. RPBE's error is mostly that of NH₃ and two alkanes, which it binds too weakly or not at all. In rev-vdW-DF2, 7 differences between them of over 0.2 eV (0.61 on average) were 25% off, and 100% had the right sign. So rev-vdW-DF2 missed our pass mark (0.2 eV and 25%, with differences under 50% off and 85% right in sign). Trends between faces are barely tested. No measured case had a halogen, a precursor or a large ligand, or was on Mo or a compound.", "Against the 7 densest layers seen in vacuum on Ru and Rh, the mean absolute error was 0.10 of a layer (17% of the mean size) in rev-vdW-DF2, 0.14 (23%) in r²SCAN+rVV10, 0.10 (17%) in optB88-vdW and 0.08 (14%) in RPBE. Ours end where one more molecule binds by under 30 kT, partly at assumed temperatures, and Cl's and Br's were 56% and 31% too dense in rev-vdW-DF2, though slow sticking may limit the measured ones. Against 2 measured falls of binding with coverage on Ru, the mean absolute error was 0.18 eV (41% of the mean size) in rev-vdW-DF2, 0.15 (34%) in r²SCAN+rVV10, 0.18 (40%) in optB88-vdW and 0.07 (16%) in RPBE. So rev-vdW-DF2 met our pass mark (20% in the layers, and 0.2 eV and 50% in the falls). No measured case was of a large ligand, or on Mo or a compound.", "For 42 random fragments and faces, a search twice as long from another seed differed by 0.010 eV a copy on average over 216 counts (4% of their mean change with coverage), and 0.24 at worst, where no atom of the slab had moved by over 0.8 Å. Where one had, it was 0.037 eV a copy on average over 69 counts (11% of their mean change with coverage), and 0.23 at worst.", "In 54 random cases with no spin in the narrower cells, VASP's r²SCAN+rVV10 gave the changes in a copy's mean energy with coverage within 0.011 eV of this program's on average (2.4% of their mean size), and 0.05 eV at worst."], "search": "At each count the learned potential PET-MAD began 64 to 112 relaxations, of ordered and random arrangements and of changes to the lowest. Another learned potential also ranked the lowest, with short anneals. DFT relaxed up to 6 of each count, and a lower one may exist.", "reaction": "C6H6(g) → C6H6*", "how_to_read": "A further copy's energy is the mean for those added since the row before. Structures have z from the clean slab's highest atom, and leave out H. Distances between copies leave out H.", "clean_face_in_rev-vdW-DF2": {"sides_Å": [[13.86, 0.0], [-4.34, 13.17]], "repeats_of_its_smallest_cell": 16, "work_function_eV": 4.27, "highest_atoms_Å": "Ti -0.87 13.17 -1.32; Ti -0.98 8.23 -1.32; Ti 1.40 11.52 -1.32; Ti 1.30 6.58 -1.32; Ti 3.68 9.88 -1.32; Ti 6.06 13.17 -1.32; Ti 1.19 1.65 -1.32; Ti 3.57 4.94 -1.32; Ti 5.95 8.23 -1.32; Ti 8.34 11.52 -1.32; Ti 5.85 3.29 -1.32; Ti 8.23 6.58 -1.32; Ti -3.25 9.88 -1.32; Ti 8.12 1.65 -1.32; Ti 10.50 4.94 -1.32; Ti -1.08 3.29 -1.32; Al -0.92 10.70 0.00; Al -1.03 5.76 0.00; Al 1.35 9.05 0.00; Al 1.24 4.12 0.00; Al 3.63 7.41 0.00; Al 6.01 10.70 0.00; Al -3.20 12.35 0.00; Al 3.52 2.47 0.00; Al 5.90 5.76 0.00; Al 8.28 9.05 0.00; Al 5.80 0.82 0.00; Al 8.18 4.12 0.00; Al 10.56 7.41 0.00; Al 3.73 12.35 0.00; Al 10.45 2.47 0.00; Al 12.73 0.82 0.00"}, "layers": [{"copies": 1, "per_nm²": 0.5, "each_further_copy_eV": {"rev-vdW-DF2": -0.49, "r²SCAN+rVV10": -0.5, "optB88-vdW": -0.56, "RPBE": 0.19, "range": "0.75 eV, 172% of their mean size (0.07 eV without RPBE)", "signs": "differ, but only by RPBE's"}, "in_rev-vdW-DF2": {"copies_by_their_bonds": {"no bond to the slab": 1}, "mean_bader_charge_e": -0.04, "work_function_eV": 4.07, "largest_move_of_a_slab_atom_Å": 0.02, "structure_Å": "C 8.72 9.44 3.15; C 8.00 8.24 3.16; C 8.68 7.02 3.17; C 10.07 6.99 3.16; C 10.80 8.19 3.15; C 10.12 9.42 3.16"}}, {"copies": 2, "per_nm²": 1.1, "each_further_copy_eV": {"rev-vdW-DF2": -0.49, "r²SCAN+rVV10": -0.49, "optB88-vdW": -0.6, "RPBE": 0.22, "range": "0.82 eV, 182% of their mean size (0.11 eV without RPBE)", "signs": "differ, but only by RPBE's"}, "mean_of_all_copies_eV": {"rev-vdW-DF2": -0.49, "r²SCAN+rVV10": -0.5, "optB88-vdW": -0.58, "RPBE": 0.21}, "in_rev-vdW-DF2": {"copies_by_their_bonds": {"no bond to the slab": 2}, "to_the_nearest_other_copy_Å": "4.33", "mean_bader_charge_e": -0.05, "work_function_eV": 3.96, "largest_move_of_a_slab_atom_Å": 0.02, "structure_Å": "C 5.80 10.20 3.21; C 6.75 11.23 3.21; C 8.11 10.92 3.22; C 8.52 9.58 3.21; C 7.57 8.55 3.21; C 6.21 8.87 3.21; C 0.46 8.50 3.21; C 1.54 9.40 3.21; C 1.30 10.78 3.22; C -0.01 11.26 3.21; C -1.08 10.36 3.21; C -0.85 8.98 3.22"}}, {"copies": 3, "per_nm²": 1.6, "each_further_copy_eV": {"rev-vdW-DF2": -0.49, "r²SCAN+rVV10": -0.48, "optB88-vdW": -0.61, "RPBE": 0.23, "range": "0.84 eV, 186% of their mean size (0.13 eV without RPBE)", "signs": "differ, but only by RPBE's"}, "mean_of_all_copies_eV": {"rev-vdW-DF2": -0.49, "r²SCAN+rVV10": -0.49, "optB88-vdW": -0.59, "RPBE": 0.22}, "in_rev-vdW-DF2": {"copies_by_their_bonds": {"no bond to the slab": 3}, "to_the_nearest_other_copy_Å": "4.34 to 4.38", "mean_bader_charge_e": -0.05, "work_function_eV": 3.9, "largest_move_of_a_slab_atom_Å": 0.02, "structure_Å": "C 3.58 2.57 3.25; C 3.58 3.97 3.25; C 2.37 4.67 3.25; C 1.16 3.97 3.25; C 1.16 2.57 3.26; C 2.37 1.87 3.25; C 8.52 10.08 3.24; C 8.01 8.77 3.24; C 6.63 8.55 3.25; C 5.75 9.64 3.24; C 6.26 10.94 3.24; C 7.64 11.16 3.24; C 8.62 2.04 3.26; C 7.90 3.24 3.25; C 8.58 4.46 3.25; C 9.97 4.49 3.26; C 10.69 3.30 3.25; C 10.02 2.07 3.25"}}, {"copies": 4, "per_nm²": 2.2, "each_further_copy_eV": {"rev-vdW-DF2": -0.51, "r²SCAN+rVV10": -0.49, "optB88-vdW": -0.66, "RPBE": 0.26, "range": "0.92 eV, 192% of their mean size (0.17 eV without RPBE)", "signs": "differ, but only by RPBE's"}, "mean_of_all_copies_eV": {"rev-vdW-DF2": -0.49, "r²SCAN+rVV10": -0.49, "optB88-vdW": -0.61, "RPBE": 0.23}, "in_rev-vdW-DF2": {"copies_by_their_bonds": {"no bond to the slab": 4}, "to_the_nearest_other_copy_Å": "4.33 to 4.37", "mean_bader_charge_e": -0.06, "work_function_eV": 3.87, "largest_move_of_a_slab_atom_Å": 0.02, "structure_Å": "C 7.99 8.77 3.28; C 8.50 10.07 3.27; C 7.64 11.16 3.27; C 6.25 10.96 3.27; C 5.74 9.66 3.28; C 6.61 8.56 3.29; C 9.96 4.50 3.27; C 8.56 4.47 3.26; C 7.89 3.24 3.27; C 8.62 2.05 3.28; C 10.01 2.08 3.27; C 10.68 3.31 3.27; C 3.57 2.58 3.30; C 2.36 1.87 3.31; C 1.15 2.56 3.31; C 1.14 3.96 3.29; C 2.35 4.67 3.28; C 3.56 3.98 3.29; C -0.97 10.65 3.29; C 0.29 11.25 3.29; C 1.44 10.46 3.29; C 1.33 9.07 3.30; C 0.07 8.46 3.32; C -1.08 9.25 3.31"}}, {"copies": 5, "per_nm²": 2.7, "each_further_copy_eV": {"rev-vdW-DF2": -0.39, "r²SCAN+rVV10": -0.43, "optB88-vdW": -0.53, "RPBE": 0.12, "range": "0.65 eV, 177% of their mean size (0.14 eV without RPBE)", "signs": "differ, but only by RPBE's"}, "mean_of_all_copies_eV": {"rev-vdW-DF2": -0.47, "r²SCAN+rVV10": -0.48, "optB88-vdW": -0.59, "RPBE": 0.21}, "in_rev-vdW-DF2": {"copies_by_their_bonds": {"no bond to the slab": 5}, "to_the_nearest_other_copy_Å": "3.52 to 3.91", "mean_bader_charge_e": -0.05, "work_function_eV": 3.82, "largest_move_of_a_slab_atom_Å": 0.03, "structure_Å": "C 10.55 9.10 3.18; C 10.88 7.75 3.19; C 9.87 6.77 3.21; C 8.53 7.16 3.22; C 8.19 8.52 3.19; C 9.20 9.49 3.17; C 5.97 11.60 3.72; C 4.94 10.81 4.22; C 3.62 11.26 4.18; C 3.33 12.52 3.63; C 4.37 13.31 3.12; C 5.68 12.85 3.17; C -1.15 12.42 4.17; C -1.54 11.85 5.38; C -1.06 10.59 5.75; C -0.20 9.90 4.90; C 0.19 10.47 3.68; C -0.29 11.73 3.32; C 2.93 7.39 3.29; C 1.68 6.76 3.36; C 1.60 5.38 3.51; C 2.78 4.61 3.57; C 4.02 5.24 3.50; C 4.10 6.63 3.37; C 8.23 13.99 5.36; C 7.30 15.03 5.42; C 7.28 16.01 4.42; C 8.20 15.96 3.37; C 9.14 14.93 3.32; C 9.15 13.94 4.30"}}, {"copies": 8, "per_nm²": 4.4, "each_further_copy_eV": {"rev-vdW-DF2": 4.52, "r²SCAN+rVV10": 4.78, "optB88-vdW": 4.48, "RPBE": 6.83, "range": "2.35 eV, 46% of their mean size (0.30 eV without RPBE)", "signs": "agree"}, "mean_of_all_copies_eV": {"rev-vdW-DF2": 1.4, "r²SCAN+rVV10": 1.49, "optB88-vdW": 1.31, "RPBE": 2.69}, "in_rev-vdW-DF2": {"copies_by_their_bonds": {"C to 1 Al (×2)": 4, "C to 1 Al; C to 1 Al and 1 Ti; H to 1 Ti": 2, "C to 1 Al (×2); H to 1 Ti": 2}, "bonds_to_the_slab_Å": {"C–Al": "2.01 to 2.08", "C–Ti": "2.65 to 2.66", "H–Ti": "2.02 to 2.03"}, "to_the_nearest_other_copy_Å": "3.21", "mean_bader_charge_e": -1.32, "work_function_eV": 4.18, "largest_move_of_a_slab_atom_Å": 0.37, "structure_Å": "C -0.87 0.98 3.44; C 0.05 0.97 4.44; C 1.47 0.87 4.14; C 1.88 0.40 2.93; C 0.83 -0.02 1.95; C -0.38 0.92 2.03; C 3.90 7.57 3.44; C 4.82 7.55 4.44; C 6.24 7.45 4.13; C 6.65 6.98 2.93; C 5.60 6.56 1.95; C 4.38 7.50 2.03; C -3.06 7.57 3.44; C -2.15 7.55 4.45; C -0.73 7.45 4.16; C -0.30 6.99 2.95; C -1.34 6.58 1.96; C -2.56 7.51 2.03; C 6.03 0.98 3.44; C 6.93 0.96 4.45; C 8.35 0.87 4.17; C 8.79 0.41 2.97; C 7.76 0.00 1.97; C 6.54 0.93 2.03; C 2.24 10.21 2.37; C 1.92 10.39 3.69; C 0.62 10.84 4.09; C -0.41 10.81 3.21; C -0.19 10.38 1.83; C 1.24 10.45 1.32; C 11.34 3.63 2.38; C 11.02 3.81 3.70; C 9.71 4.26 4.09; C 8.68 4.23 3.21; C 8.91 3.79 1.83; C 10.34 3.86 1.32; C 4.38 3.63 2.41; C 4.04 3.83 3.72; C 2.74 4.28 4.10; C 1.71 4.24 3.20; C 1.96 3.80 1.83; C 3.39 3.85 1.34; C 9.15 10.22 2.41; C 8.81 10.41 3.72; C 7.51 10.87 4.10; C 6.48 10.82 3.20; C 6.72 10.38 1.83; C 8.16 10.44 1.33"}}], "denser_layers": "With 9 copies PET-MAD's relaxations left no such layer: a copy rose out of contact with the slab (29 starts); a copy broke up (3 starts). DFT didn't try that count. Beyond 5 in the cell further copies are unbound against C6H6(g) in every method, so those rows are forced packings. A real layer may saturate well before that.", "lower_structures": ["In rev-vdW-DF2, with 8 in the cell, a start in which a copy rose out of contact with the slab ended 15.22 eV a cell lower, so that layer is at best metastable."], "whether_the_methods_agree_on_further_copies": {"margin_eV": 0.05, "on_each_member's_sign": {"agree": 1, "disagree": 5}, "on_each_pair's_order": {"agree": 5, "disagree": 5, "too_close_to_tell": 5}}, "doubts": ["Some of these results are doubtful; see the notes after them."], "notes_on_the_results": {"doubts": ["The layer of 8 had the program's warning on its electronic state: unconfirmed nonmagnetic state.", "The layer of 6 has no energy. In DFT a copy rose out of contact with the slab."]}, "run_times": ["a search for a fragment's layers with the learned potential PET-MAD (232 atoms): 9,944 s on 16 vCPUs (AMD EPYC).", "anneals by molecular dynamics, and relaxations with a learned potential, and not DFT, 7 runs (124 to 208 atoms): 69 to 145 s each on one shared H100.", "relaxations with a learned potential, and not DFT, 7 runs (124 to 208 atoms): 2 to 5 s each on one shared H100.", "rev-vdW-DF2 relaxation of a slab in our DFT code, 36 runs (112 to 208 atoms): 58 to 1,419 s each on 16 vCPUs (AMD EPYC, Intel Xeon).", "rev-vdW-DF2 single point on a slab in our DFT code, with a search for lower electronic states, 8 runs (112 to 208 atoms): 32 to 1,344 s each on 16 vCPUs (AMD EPYC, Intel Xeon).", "r²SCAN+rVV10 single point on a slab in our DFT code, with a search for lower electronic states, 7 runs (112 to 208 atoms): 96 to 272 s each on 16 vCPUs (AMD EPYC).", "optB88-vdW single point on a slab in our DFT code, with a search for lower electronic states, 7 runs (112 to 208 atoms): 53 to 103 s each on 16 vCPUs (AMD EPYC).", "RPBE single point on a slab in our DFT code, with a search for lower electronic states, 7 runs (112 to 208 atoms): 35 to 102 s each on 16 vCPUs (AMD EPYC)."]}